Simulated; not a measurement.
{"formula": "LaCoRhSn2", "space_group": "P4/nmm", "property": "electric field gradients and quadrupole couplings", "method": {"name": "r²SCAN", "program": "dft", "known_error": "In our tests on 74 crystals, none a known magnet or with a U, 83 quadrupole couplings lay typically 10% from the measured ones, but small ones can be far off, and in four salts with nearly degenerate d orbitals Fe's Mössbauer splittings were mostly 1.6 to 3 times too large."}, "notes": ["The gradients are for atoms at rest. Vzz is the tensor's principal value of largest size. A coupling is the size of eQVzz/h, for the isotope's tabulated quadrupole moment Q (Stone, IAEA, INDC(NDS)-0833, 2021). A site's number counts its element's sites in the structure's order.", "Spin–orbit coupling is left out, which can move the gradients at and beside Sn. In our tests it moved some heavy elements' by next to nothing, and Bi's in Bi₂Se₃ by over half.", "The gradients are those of the magnetic state, whose order, uneven filling of the orbitals or slight distortion can give a site a gradient or an asymmetry that the structure's symmetry forbids. Where it makes a site's atoms differ, the largest is given. An NQR line leaves out the hyperfine field of that order, which would split it.", "The remaining notes are on the crystal's structure and ground state.", "r²SCAN puts the magnetic metals Cr, Fe and Co too low in energy beside many of their compounds, so one that has been made can seem unstable, most of all where that element is among its competing phases.", "r²SCAN can give a metal moments that are too large, or that the real one lacks, and can choose the wrong order."], "caution": "Some of these results are doubtful; see the notes after them.", "structure": {"origin_choice": 2, "cell": {"a": 4.46, "c": 10.595}, "sites": [["La", "2c", 0.25, 0.25, 0.2539], ["Co", "2c", 0.25, 0.25, 0.6303], ["Rh", "2a", 0.75, 0.25, 0], ["Sn", "2b", 0.75, 0.25, 0.5], ["Sn", "2c", 0.25, 0.25, 0.8683]], "relaxed_in": "r²SCAN", "starting_structure": "a calculated one from the Open Quantum Materials Database"}, "values": {"sites": {"La": {"Vzz_1e21_V_per_m2": 2.15, "asymmetry": 0.04, "isotope": "139La", "quadrupole_coupling_size_MHz": 10.7, "highest_NQR_line_MHz": 2.29}, "Co": {"Vzz_1e21_V_per_m2": -2.07, "asymmetry": 0.59, "Vzz_axis": "along c (towards a neighbouring Sn)", "isotope": "59Co", "quadrupole_coupling_size_MHz": 21.1, "highest_NQR_line_MHz": 4.35}, "Rh": {"Vzz_1e21_V_per_m2": -1.17, "asymmetry": 0.82}, "Sn1": {"Vzz_1e21_V_per_m2": -15.2, "asymmetry": 0.04}, "Sn2": {"Vzz_1e21_V_per_m2": -7.27, "asymmetry": 0.06}}}, "ground_state": {"method": "r²SCAN", "program": "dft", "energy_above_hull_meV_per_atom": 124, "magnetic_order": "antiferromagnetic"}, "notes_on_the_results": {"notes": ["By Löwdin's projections, Co's d orbitals hold 7.95 electrons, and dxy + dx²−y² − (dxz + dyz)/2 − dz² is −0.06, with z along the axis of Vzz. These counts move charge from anions to cations, so they compare only between sites with like neighbours, and to about 0.03 electron. A positive imbalance makes Vzz more positive, but uneven p orbitals, which aren't counted, often outweigh it.", "At La, Rh, Sn1 and Sn2, a coarser mesh of k-points may change the gradient by up to a quarter, or by 0.04 × 10²¹ V/m² where it is small.", "Where the asymmetry is near 1, Vzz's sign and axis say little.", "The remaining notes are on the crystal's structure and ground state.", "In its magnetic order, a distortion strains the crystal by up to 0.5%, which is averaged out in the structure that is given."]}, "run_times": {"this_property": ["r²SCAN single point with electric field gradients, 2 runs (20 atoms, spin-polarised): 76 s (216 k-points) and 96 s (420 k-points) on 16 vCPUs (AMD EPYC).", "r²SCAN single point (20 atoms, 216 k-points, spin-polarised): 97 s on 16 vCPUs (AMD EPYC).", "Together these used 72 vCPU-minutes."]}}